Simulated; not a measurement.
{"series": "A vacancy of O, in a stack of amorphous SiO₂ between TiN(001) electrodes with 1.7 more O per nm², by its depth", "what_changes": "its depth", "about": "These values are gathered from the members' own records, and the series may have further members that aren't given here. A pair of members is compared in the methods that have both. The methods disagree on it if two put it in opposite orders, each by more than any stated margin, and it's otherwise too close to tell if one is within that margin. Signs are counted likewise. A percentage is null where the mean size is within the margin. Agreement between methods doesn't show that they're right.", "quantities": [{"quantity": "the formation energy at the electrode's Fermi level, with atoms from their elements, in eV", "methods_and_checks": ["Plane-wave PAW DFT, with waves that fade out about a cutoff of 510 eV and end at 561, a shifted 2×2×1 k-mesh and 0.2 eV of Gaussian smearing, extrapolated to none. The meta-GGA r²SCAN relaxed all the atoms, and so did the screened hybrid HSE06 for a defect that was put over 3.5 Å into the oxide. The other values, with the meta-GGA LAK's and the GGA PBEsol's, are single points on r²SCAN's structures. Each functional's last run had a search for lower electronic states, and a free spin unless a note says otherwise. A hybrid gives the oxide the widest gap of these, and is the least suited to the metal. Against 10 measured barriers for electrons, in stacks with stoichiometric interfaces, HSE06 was 1.34 eV off on average (42% of their size), mostly too low. That failed our check, as it did no better between like cases than predicting no change. Against 8 measured barriers for electrons, in stacks with oxidised interfaces, HSE06 was 0.80 eV off on average (25% of their size), mostly too low. That failed our check, as it did no better between like cases than predicting no change. A defect's shift of the barrier had the measured sign in 9 of 9 cases in HSE06, as a median over sites, though 7 of those medians were under 0.1 eV. No formation energy or size of a shift was checked. The members also differ in their sites' own bonding. The cell is neutral, so any charge on the defect comes from the electrodes, whose Fermi level sets it. Every value is for this cell's 8.6 × 10¹³ defects per cm², with no correction to a lone defect. Inside the oxide that density favours smaller charges, lowers a positive defect's levels and raises a negative one's. No value has vibrations or temperature."], "members": [{"member": "2.0 Å from the electrode's outer plane at interface 1, where O241 had two Si and one Ti", "HSE06": 5.41, "LAK": 5.59, "r²SCAN": 5.59, "PBEsol": 5.18}, {"member": "3.9 Å from the electrode's outer plane at interface 1, in the amorphous SiO₂, where O138 had two Si", "HSE06": 5.45, "LAK": 5.63, "r²SCAN": 5.65}, {"member": "5.8 Å from the electrode's outer plane at interface 1, in the amorphous SiO₂, where O193 had two Si", "note": "Its charge state is 0 in HSE06, LAK and r²SCAN.", "HSE06": 5.55, "LAK": 5.68, "r²SCAN": 5.73}, {"member": "8.5 Å from the electrode's outer plane at interface 1, in the amorphous SiO₂, where O227 had two Si", "note": "Its charge state is 0 in HSE06, LAK and r²SCAN.", "HSE06": 5.35, "LAK": 5.4, "r²SCAN": 5.5}, {"member": "10.1 Å from the electrode's outer plane at interface 1, in the amorphous SiO₂, where O206 had two Si", "note": "Its charge state is 0 in HSE06, LAK and r²SCAN.", "HSE06": 6.0, "LAK": 6.05, "r²SCAN": 6.15}, {"member": "8.3 Å from the electrode's outer plane at interface 2, in the amorphous SiO₂, where O238 had two Si", "note": "Its charge state is 0 in HSE06, LAK and r²SCAN.", "HSE06": 6.37, "LAK": 6.46, "r²SCAN": 6.52}, {"member": "6.2 Å from the electrode's outer plane at interface 2, in the amorphous SiO₂, where O190 had two Si", "note": "Its charge state is 0 in HSE06, LAK and r²SCAN.", "HSE06": 5.55, "LAK": 5.63, "r²SCAN": 5.72}, {"member": "3.8 Å from the electrode's outer plane at interface 2, in the amorphous SiO₂, where O248 had two Si", "HSE06": 4.83, "LAK": 4.94, "r²SCAN": 5.01}, {"member": "1.9 Å from the electrode's outer plane at interface 2, where O150 had one Si and one Ti", "HSE06": 4.99, "LAK": 5.2, "r²SCAN": 5.19, "PBEsol": 4.83}], "agreement": {"margin": 0.05, "all methods": {"on_each_member's_sign": {"agree": 9, "disagree": 0}, "on_each_pair's_order": {"agree": 31, "disagree": 0, "too_close_to_tell": 5}}, "LAK against HSE06": {"on_each_member's_sign": {"agree": 9, "disagree": 0}, "on_each_pair's_order": {"agree": 31, "disagree": 0, "too_close_to_tell": 5}, "mean_difference": 0.12, "mean_absolute_difference_as_percent_of_the_mean_size": 2.2, "mean_absolute_difference_in_changes_between_members_as_percent_of_their_mean_size": 13.1}, "r²SCAN against HSE06": {"on_each_member's_sign": {"agree": 9, "disagree": 0}, "on_each_pair's_order": {"agree": 34, "disagree": 0, "too_close_to_tell": 2}, "mean_difference": 0.173, "mean_absolute_difference_as_percent_of_the_mean_size": 3.2, "mean_absolute_difference_in_changes_between_members_as_percent_of_their_mean_size": 4.3}, "PBEsol against HSE06": {"on_each_member's_sign": {"agree": 2, "disagree": 0}, "on_each_pair's_order": {"agree": 1, "disagree": 0}, "mean_difference": -0.195, "mean_absolute_difference_as_percent_of_the_mean_size": 3.8, "mean_absolute_difference_in_changes_between_members_as_percent_of_their_mean_size": 16.7}}}, {"quantity": "the shift of the electron barrier at the nearer interface, in eV", "methods_and_checks": ["Plane-wave PAW DFT, with waves that fade out about a cutoff of 510 eV and end at 561, a shifted 2×2×1 k-mesh and 0.2 eV of Gaussian smearing, extrapolated to none. The meta-GGA r²SCAN relaxed all the atoms, and so did the screened hybrid HSE06 for a defect that was put over 3.5 Å into the oxide. The other values, with the meta-GGA LAK's and the GGA PBEsol's, are single points on r²SCAN's structures. Each functional's last run had a search for lower electronic states, and a free spin unless a note says otherwise. A hybrid gives the oxide the widest gap of these, and is the least suited to the metal. Against 10 measured barriers for electrons, in stacks with stoichiometric interfaces, HSE06 was 1.34 eV off on average (42% of their size), mostly too low. That failed our check, as it did no better between like cases than predicting no change. Against 8 measured barriers for electrons, in stacks with oxidised interfaces, HSE06 was 0.80 eV off on average (25% of their size), mostly too low. That failed our check, as it did no better between like cases than predicting no change. A defect's shift of the barrier had the measured sign in 9 of 9 cases in HSE06, as a median over sites, though 7 of those medians were under 0.1 eV. No formation energy or size of a shift was checked. The members also differ in their sites' own bonding. The cell is neutral, so any charge on the defect comes from the electrodes, whose Fermi level sets it. Every value is for this cell's 8.6 × 10¹³ defects per cm², with no correction to a lone defect. Inside the oxide that density favours smaller charges, lowers a positive defect's levels and raises a negative one's. No value has vibrations or temperature."], "members": [{"member": "2.0 Å from the electrode's outer plane at interface 1, where O241 had two Si and one Ti", "HSE06": 0.03, "LAK": 0.03, "r²SCAN": 0.02, "PBEsol": 0.02}, {"member": "3.9 Å from the electrode's outer plane at interface 1, in the amorphous SiO₂, where O138 had two Si", "HSE06": -0.04, "LAK": -0.04, "r²SCAN": -0.04}, {"member": "3.8 Å from the electrode's outer plane at interface 2, in the amorphous SiO₂, where O248 had two Si", "HSE06": -0.09, "LAK": -0.09, "r²SCAN": -0.09}, {"member": "1.9 Å from the electrode's outer plane at interface 2, where O150 had one Si and one Ti", "HSE06": 0.22, "LAK": 0.21, "r²SCAN": 0.21, "PBEsol": 0.22}], "agreement": {"margin": 0.02, "all methods": {"on_each_member's_sign": {"agree": 3, "disagree": 0, "too_close_to_tell": 1}, "on_each_pair's_order": {"agree": 6, "disagree": 0}}, "LAK against HSE06": {"on_each_member's_sign": {"agree": 4, "disagree": 0}, "on_each_pair's_order": {"agree": 6, "disagree": 0}, "mean_difference": -0.0025, "mean_absolute_difference_as_percent_of_the_mean_size": 2.6, "mean_absolute_difference_in_changes_between_members_as_percent_of_their_mean_size": 3.0}, "r²SCAN against HSE06": {"on_each_member's_sign": {"agree": 3, "disagree": 0, "too_close_to_tell": 1}, "on_each_pair's_order": {"agree": 6, "disagree": 0}, "mean_difference": -0.005, "mean_absolute_difference_as_percent_of_the_mean_size": 5.3, "mean_absolute_difference_in_changes_between_members_as_percent_of_their_mean_size": 4.0}, "PBEsol against HSE06": {"on_each_member's_sign": {"agree": 1, "disagree": 0, "too_close_to_tell": 1}, "on_each_pair's_order": {"agree": 1, "disagree": 0}, "mean_difference": -0.005, "mean_absolute_difference_as_percent_of_the_mean_size": 4.0, "mean_absolute_difference_in_changes_between_members_as_percent_of_their_mean_size": 5.3}}}]}